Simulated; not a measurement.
{"formula": "Zr2CoSi2", "space_group": "C2/m", "property": "phonon-limited electrical resistivity", "method": {"name": "An attempt at harmonic phonons and their coupling to the electrons by linear response in r²SCAN, without spin–orbit coupling, and then at the Boltzmann equation, whose result our own script scales to the converged plasma energy", "program": "dft", "known_error": "In our tests it gave 0.35 to 1.6 times the measured resistivities of 37 compounds, and typically 0.85 times."}, "notes": ["Spin fluctuations are left out, and if they are strong here they would add to the resistivity.", "The remaining notes are on the crystal's structure and ground state.", "r²SCAN can give a metal moments that are too large, or that the real one lacks, and can choose the wrong order."], "caution": "Some of these results are doubtful; see the notes after them.", "values": {"resistivity_300K_microohm_cm": null}, "structure": {"cell": {"a": 9.845, "b": 3.911, "c": 9.452, "beta": 118.49}, "sites": [["Zr", "4i", 0.001, 0, 0.1744], ["Zr", "4i", 0.187, 0, 0.6007], ["Co", "4i", 0.2755, 0, 0.127], ["Si", "4i", 0.3548, 0, 0.9303], ["Si", "4i", 0.4876, 0, 0.6232]], "relaxed_in": "r²SCAN", "starting_structure": "a calculated one from the Materials Project"}, "ground_state": {"method": "r²SCAN", "program": "dft", "energy_above_hull_meV_per_atom": 0, "magnetic_order": "antiferromagnetic"}, "notes_on_the_results": {"notes": ["No value is given. The ground state has moments, which a run in PBEsol didn't keep, and this calculation is of the crystal without them.", "The run's numbers follow all the same. They may be far off.", "The DFT code relaxed the crystal again in r²SCAN, where its volume is 0.6% smaller. Linear response gave its harmonic phonons and their coupling to the electrons, on a mesh that stands for a supercell 12 Å wide. The electrons' smearing of 0.4 eV, with which the phonons were calculated, can hide a weak charge-density wave. For the sums over the Fermi surface, the phonons and their coupling were interpolated onto a much denser mesh.", "By the Boltzmann equation, phonons give a perfect crystal 63.2 μΩ cm at 300 K, as the inverse of its mean conductivity. Its principal values are 52.0 at 5° to a, 69.4 along b and 72.1 at 33° to c.", "Carriers, in r²SCAN: a plasma energy of 2.79 eV, 0.75 states per eV per atom at the Fermi level, and a root mean square speed of 0.25 × 10⁶ m/s. The plasma energy is a root mean square over directions. Its principal values are 2.60 at 36° to c, 2.61 along b and 3.13 at 7° to a. The density of states is averaged over much less than 0.1 eV, and a mean over that range differs from it.", "Scattering: λ = 0.49, and λ_tr = 0.49 with each collision counted by how much it turns the current. Half of λ_tr comes from phonons under 21.8 meV. The lifetime, by Drude's formula, is 9.92 fs.", "In μΩ cm, the resistivity is 1207 λ_tr over the square of the plasma energy in eV, times 0.92 for how fully 300 K excites the phonons, and times 0.91 for the rest: the current favours the states that scatter least, and the bands change within kT of the Fermi level. With only the temperature and the phonons' excitation changed, as in Ziman's formula, it rises by 0.387% per K at 300 K, and falls to 7.25 μΩ cm at 77 K, where that formula errs high. Half of the resistivity at 77 K comes from phonons under 19.7 meV.", "The mean free path, weighted by the current, is 3.35 nm. A square wire 8 nm wide along a, the best of three directions at right angles, would have 68.3 μΩ cm, if its walls scatter every electron diffusely. Wires in other directions may differ: in our two tests on cubic metals, they gave up to 7% more in NiAl, and about twice as much in ReO₃.", "By Drude's formula, the resistivity is scaled from the plasma energy on the Fermi surface's mesh to the converged one. The mean free path isn't scaled, and its change with the mesh isn't given. With an eighth of the points on the mesh for the Fermi surface, the resistivity comes out within 1%, and the wire's differs by 1%. The full mesh's density of states is within 3% of the converged one. The phonons' own mesh wasn't refined. At q = (0, 0, 0.5), q = (0.5, 0.5, 0), q = (0.5, 0.5, 0.5), q = (0.5, 0.5, −0.5) and q = (1, 0, 0) in the reciprocal axes of the cell that is given, where a distortion would double the primitive cell, the phonons are merely interpolated, so an instability there could be missed."]}, "run_times": {"this_property": ["r²SCAN single point (10 atoms, 64 k-points): 7 s on 4 vCPUs (AMD EPYC).", "r²SCAN single point (10 atoms, 675 k-points): 11 s on 16 vCPUs (AMD EPYC).", "r²SCAN relaxation (10 atoms, 288 k-points, 7 steps): 15 s on 16 vCPUs (AMD EPYC).", "r²SCAN DFPT electron–phonon coupling with its ground state, Boltzmann resistivity and Eliashberg equations (10 atoms, 324 k-points, 12-point q-mesh, 6,144-point fine k- and q-mesh): 42 min on 60 vCPUs (AMD EPYC).", "Together these used 42 vCPU-hours."]}}